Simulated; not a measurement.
{"formula": "TeS2", "space_group": "R-3m", "property": "Bader charges", "method": {"name": "r²SCAN+rVV10, with Bader's analysis of the density", "program": "our DFT code", "known_error": "In our tests on over 100 crystals, our DFT code's and VASP's mean charges of an element differed by 0.01 e in the median, and by about 0.3 e at most, in perchlorates, where our DFT code's match a calculation with all the electrons."}, "notes": ["A Bader charge is not an oxidation state: in a salt it's usually smaller, and in an alloy it also counts how the atoms share the space.", "Our own script averages the atoms' charges, and gives any maximum of the density on a bond between two like atoms of a non-metal or metalloid to those atoms.", "The values leave out spin–orbit coupling."], "caution": "The crystal's structure or ground state is in some doubt; see the notes after the results.", "values": {"mean_charges_e": {"Te": 1.24, "S": -0.62}, "mean_basin_volumes_Å3": {"Te": 19.6, "S": 27.6}}, "structure": {"cell": {"a": 3.794, "c": 18.003}, "sites": [["Te", "3a", 0, 0, 0], ["S", "6c", 0, 0, 0.2475]], "relaxed_in": "r²SCAN+rVV10", "starting_structure": "a calculated one from the Open Quantum Materials Database"}, "ground_state": {"method": "r²SCAN+rVV10", "program": "our DFT code", "energy_above_hull_meV_per_atom": 89, "magnetic_order": "none"}, "notes_on_the_results": {"notes": ["The remaining notes are on the crystal's structure and ground state.", "Another structure of this formula, one built by analogy with a form of TeSe₂, in space group C2, whose strongest bonds, judged by their lengths, form chains, lies 37 meV per atom below the crystal.", "In r²SCAN+rVV10, a gap as narrow as this crystal's is often half the real one, or less."]}, "run_times": {"this_property": ["Our DFT code, r²SCAN+rVV10 single point with Bader charges (3 atoms, 500 k-points): 7 s on 4 vCPUs (AMD EPYC)."]}}